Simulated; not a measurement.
{"molecule": "ScOBr", "what": "How bromooxoscandium ionises, takes up an electron and breaks into ions, in the gas", "formula": "BrOSc", "about": "Each species is calculated as one molecule in vacuum, in its lowest form found. Molecules are chosen to fill series, and some have never been made.", "series": ["The ions of MOBr, in the gas", "The ions of Sc(O)X, in the gas", "Ions by the loss of O from MOBr, in the gas", "Ions by the loss of O from Sc(O)X, in the gas", "Ions by the loss of Br from MOBr, in the gas", "Ions by the loss of X from Sc(O)X, in the gas"], "method": {"program": "PySCF 2.15.1, with density fitting. Our own code converges most of its orbitals, by direct minimisation, moves the atoms, and does some of its sums in a faster order.", "structures": "Relaxed in ωB97X-D3(BJ) and def2-TZVP (def2-SVP on C and H past 12 atoms), with core potentials beyond Kr, and with diffuse s and p functions for an anion. Differences of its forces gave the harmonic vibrations. Hirshfeld's charges and spins rest on spherical, spin-restricted Hartree–Fock atoms in their ground configurations, with fractional fillings.", "search": "A neutral's shapes, conformers and spins were searched with the learned potential OrbMol-v2, and then with DFT. Each ion was relaxed in its likely spins, first in def2-SVP, from the neutral's structure, from forms that the potential proposed and, with up to 8 atoms, from stretched and bent ones. It's the lowest form that any start reached, even if its bonds changed. Other isomers weren't searched for, and may lie lower.", "energies": "Differences of single points on those structures, with all electrons and scalar relativity (X2C), in x2c-TZVPPall with diffuse s, p and d functions (on H, x2c-TZVPall with a diffuse s). Each electronic state is the lowest found in ωB97X-D3(BJ), and the other methods start from it. Open shells are unrestricted, and so is a singlet where that was found to lower it. The main method is ωB97M-V, whose VV10 term is added after convergence, and B2GP-PLYP is a double hybrid. Each species has the spin that is lowest in ωB97M-V, unless all three other functionals put another lower. PBE0, and r²SCAN more so, tend to spread a hole or an extra electron too widely, which makes such ions too stable. An anion counts only if it holds its electron, in ωB97M-V and at its own structure, since the energy of one that doesn't depends on the basis.", "CCSD(T)": "On BHandHLYP's determinant of the same state, in x2c-QZVPPall with diffuse s to f functions (on H, x2c-TZVPPall with diffuse s and p). The empty orbitals are cut to the natural ones with fillings over about 10⁻⁴, and MP2 adds the rest. The valence is correlated, with the outer core of groups 1 to 12 and the filled d shell of groups 13 and 14. It isn't extrapolated to a complete basis.", "shared_terms": "Every method's value includes the same spin–orbit shift, from two-component X2C with Boettger's screening, in a split-valence basis, with 30% exact and 70% non-collinear Slater exchange, whose spin part is scaled where a transition metal's spin would otherwise change. In tests that scaling itself lowered a state by up to 0.14 eV (2% of an ionisation energy), and which states had it isn't recorded. The shift can also miss much of a degenerate level's lowering, which matters most in small radicals of heavy metals. Adiabatic values and thresholds are for 0 K, with the same unscaled zero-point energies. Vertical ones have none. An affinity is positive where the anion lies below the neutral.", "neutrals_whose_search_was_refined_in_PBE0-D3(BJ)_in_dft": ["ScBr"]}, "checks_against_measurements": ["On 24 measured vertical ionisation energies of transition metals' compounds (d⁰ and d¹⁰ halides and oxides, metallocenes and two carbonyls), ωB97M-V is off by a mean of 0.22 eV (2.3%), which passes the limit of 5% that was set beforehand, as do its trends. It had no case like this one, so this counts as unchecked.", "On 23 measured adiabatic ionisation energies of transition metals' compounds (small oxides, carbonyls, Cp compounds and three monofluorides), ωB97M-V is off by a mean of 0.22 eV (2.9%), which passes the limit of 5% that was set beforehand, as do its trends. It had no case like this one, so this counts as unchecked.", "On 36 measured adiabatic electron affinities of transition metals' compounds (mostly oxides and carbonyls, with only two halides), ωB97M-V is off by a mean of 0.20 eV (9.8%), which passes the limit of 12% that was set beforehand, as do its trends. It had no case like this one, so this counts as unchecked.", "On 14 measured vertical detachment energies (two thirds of them of metal halides' closed-shell anions), ωB97M-V is off by a mean of 0.13 eV (2.7%), but that is too few to judge. It gave no value for 1 more. Its mean signed error is -2.0%, and its largest is 0.22 eV. Its differences between related molecules are 17% off, and 5 of the 5 that are clearly not zero have the right sign. The other methods' mean errors are PBE0-D3(BJ) 11.1% on 14, r²SCAN-D4 15.0% on 14, B2GP-PLYP-D3(BJ) 5.4% on 14, CCSD(T) 1.2% on 14.", "On 16 measured thresholds of dissociative ionisation (of halomethanes, three hydrides and three carbonyls), ωB97M-V is off by a mean of 0.25 eV (2.1%), which passes the limit of 3% that was set beforehand, as do its trends. It had no case like this one, so this counts as unchecked.", "Vertical affinities and the other thresholds have no check of their own."], "check_of_the_search": "120 of these molecules, of up to 25 atoms, were drawn at random and calculated again from other starts, with twice the search. Of 63 main-group ones, 59 kept their ionisation energies and adiabatic affinity within 0.05 eV (about 0.5% of an ionisation energy), and in 1 a value changed by over 0.2 eV or only one search found the ion. Of 57 with a transition metal, 54 kept their ionisation energies and adiabatic affinity within 0.05 eV (about 0.5% of an ionisation energy), and in none a value changed by over 0.2 eV or only one search found the ion.", "check_in_a_second_code": "Psi4 1.11 repeated ωB97M-V's single points for 56 small molecules drawn at random, from its own first guess and with no search for the electronic state. Of 99 adiabatic ionisation energies and affinities, 88 agree within 0.02 eV (about 0.2% of an ionisation energy, or 1% of an affinity), and 9 differ by over 0.1 eV. In 8 of those Psi4's total energies are the higher, as they would be if it stopped in a higher state. The median difference is 0.3 meV. ", "doubts": ["Some of these results are doubtful; see the notes after them."], "ionisation": {"vertical_ionisation_energy": {"eV": {"ωB97M-V": 10.04, "PBE0-D3(BJ)": 9.73, "r²SCAN-D4": 9.56, "B2GP-PLYP-D3(BJ)": 10.42, "CCSD(T)": 10.16}, "agreement": "They agree on its sign, and span 0.86 eV (9% of ωB97M-V's).", "of_which_eV": {"spin–orbit": -0.04}}, "adiabatic_ionisation_energy": {"eV": {"ωB97M-V": 9.5, "PBE0-D3(BJ)": 9.35, "r²SCAN-D4": 9.25, "B2GP-PLYP-D3(BJ)": 9.63, "CCSD(T)": 9.56}, "agreement": "They agree on its sign, and span 0.38 eV (4% of ωB97M-V's).", "of_which_eV": {"zero-point": -0.01, "spin–orbit": -0.02}}, "the_ion's_relaxation_from_the_neutral's_structure_in_ωB97M-V_eV": -0.56, "the_orbital_that_is_emptied_in_ωB97M-V": {"percent_on": {"Br 4p": 66, "O 2p": 30}, "rms_radius_Å": 2.1, "without_that_electron_it_is_a": "doublet"}}, "attachment": {"vertical_electron_affinity": {"eV": {"ωB97M-V": 1.17, "PBE0-D3(BJ)": 1.31, "r²SCAN-D4": 1.25, "B2GP-PLYP-D3(BJ)": 1.26, "CCSD(T)": 1.31}, "agreement": "They agree on its sign, and span 0.14 eV (12% of ωB97M-V's).", "of_which_eV": {"spin–orbit": 0.0}}, "adiabatic_electron_affinity": {"eV": {"ωB97M-V": 1.28, "PBE0-D3(BJ)": 1.42, "r²SCAN-D4": 1.38, "B2GP-PLYP-D3(BJ)": 1.4, "CCSD(T)": 1.45}, "agreement": "They agree on its sign, and span 0.17 eV (13% of ωB97M-V's).", "of_which_eV": {"zero-point": 0.01, "spin–orbit": 0.0}}, "anion's_vertical_detachment_energy": {"eV": {"ωB97M-V": 1.36, "PBE0-D3(BJ)": 1.49, "r²SCAN-D4": 1.42, "B2GP-PLYP-D3(BJ)": 1.43, "CCSD(T)": 1.49}, "agreement": "They agree on its sign, and span 0.13 eV (10% of ωB97M-V's).", "of_which_eV": {"spin–orbit": 0.0}}, "the_ion's_relaxation_from_the_neutral's_structure_in_ωB97M-V_eV": -0.11, "the_extra_electron's_orbital_in_the_relaxed_anion_in_ωB97M-V": {"percent_on": {"Sc 4s": 61, "Sc 3d": 10, "beyond the free atoms' filled and partly filled shells": 24}, "rms_radius_Å": 2.4, "without_that_electron_it_is_a": "singlet"}}, "breaking": {"a_threshold_is": "The least energy that an electron has to bring, for two parts at rest in their lowest forms. An ion can appear later than that, since no barrier or rate of breaking is calculated, and attachment happens only at the molecule's resonances, which aren't calculated either. A negative threshold means that the step gives out energy. To break a bond into neutrals or an ion pair, an electron usually has to excite the molecule first, which can take several eV more than the energy given. Only the breaks that are listed were calculated, and another, such as one within a ligand or the loss of H2 or HX, may need less.", "breaks": [{"parts": [{"species": "ScBr", "name": "scandium monobromide", "spins": {"ScBr": "triplet", "ScBr⁺": "doublet", "ScBr⁻": "doublet"}, "in_ωB97M-V_eV": {"adiabatic ionisation energy": 6.37, "adiabatic electron affinity": 1.25}}, {"species": "O", "name": "oxygen atom", "spins": {"O": "triplet", "O⁺": "quartet", "O⁻": "doublet"}, "in_ωB97M-V_eV": {"adiabatic ionisation energy": 13.79, "adiabatic electron affinity": 1.47}}], "thresholds": [{"bond dissociation energy at 0 K": "ScOBr → ScBr + O", "eV": {"ωB97M-V": 7.05, "PBE0-D3(BJ)": 6.92, "r²SCAN-D4": 7.24, "B2GP-PLYP-D3(BJ)": 7.25, "CCSD(T)": 7.34}, "agreement": "They agree on its sign, and span 0.42 eV (6% of ωB97M-V's).", "of_which_eV": {"zero-point": -0.07, "spin–orbit": 0.0}}, {"dissociative ionisation": "e⁻ + ScOBr → ScBr⁺ + O + 2 e⁻", "eV": {"ωB97M-V": 13.42, "PBE0-D3(BJ)": 13.41, "r²SCAN-D4": 13.78, "B2GP-PLYP-D3(BJ)": 13.71, "CCSD(T)": 13.83}, "agreement": "They agree on its sign, and span 0.42 eV (3% of ωB97M-V's).", "of_which_eV": {"zero-point": -0.07, "spin–orbit": 0.0}, "dissociation_energy_of_ScOBr⁺_into_these_in_ωB97M-V_eV": 3.92}, {"dissociative ionisation": "e⁻ + ScOBr → ScBr + O⁺ + 2 e⁻", "eV": {"ωB97M-V": 20.84, "PBE0-D3(BJ)": 20.75, "r²SCAN-D4": 20.92, "B2GP-PLYP-D3(BJ)": 20.9, "CCSD(T)": 20.84}, "agreement": "They agree on its sign, and span 0.17 eV (1% of ωB97M-V's).", "of_which_eV": {"zero-point": -0.07, "spin–orbit": 0.0}, "dissociation_energy_of_ScOBr⁺_into_these_in_ωB97M-V_eV": 11.34}, {"dissociative attachment": "e⁻ + ScOBr → ScBr⁻ + O", "eV": {"ωB97M-V": 5.8, "PBE0-D3(BJ)": 5.81, "r²SCAN-D4": 6.22, "B2GP-PLYP-D3(BJ)": 6.04, "CCSD(T)": 5.94}, "agreement": "They agree on its sign, and span 0.42 eV (7% of ωB97M-V's).", "of_which_eV": {"zero-point": -0.07, "spin–orbit": 0.0}, "dissociation_energy_of_ScOBr⁻_into_these_in_ωB97M-V_eV": 7.08}, {"dissociative attachment": "e⁻ + ScOBr → ScBr + O⁻", "eV": {"ωB97M-V": 5.58, "PBE0-D3(BJ)": 5.55, "r²SCAN-D4": 5.75, "B2GP-PLYP-D3(BJ)": 5.88, "CCSD(T)": 5.95}, "agreement": "They agree on its sign, and span 0.40 eV (7% of ωB97M-V's).", "of_which_eV": {"zero-point": -0.07, "spin–orbit": 0.0}, "dissociation_energy_of_ScOBr⁻_into_these_in_ωB97M-V_eV": 6.86}, {"ion pair": "e⁻ + ScOBr → ScBr⁺ + O⁻ + e⁻", "eV": {"ωB97M-V": 11.95, "PBE0-D3(BJ)": 12.04, "r²SCAN-D4": 12.29, "B2GP-PLYP-D3(BJ)": 12.34, "CCSD(T)": 12.44}, "agreement": "They agree on its sign, and span 0.49 eV (4% of ωB97M-V's).", "of_which_eV": {"zero-point": -0.07, "spin–orbit": 0.0}}]}, {"parts": [{"species": "ScO", "name": "scandium monoxide", "spins": {"ScO": "doublet"}, "notes": ["Its ions weren't calculated here."]}, {"species": "Br", "name": "bromine atom", "spins": {"Br": "doublet", "Br⁺": "triplet", "Br⁻": "singlet"}, "in_ωB97M-V_eV": {"adiabatic ionisation energy": 11.71, "adiabatic electron affinity": 3.23}}], "thresholds": [{"bond dissociation energy at 0 K": "ScOBr → ScO + Br", "eV": {"ωB97M-V": 4.16, "PBE0-D3(BJ)": 4.12, "r²SCAN-D4": 4.26, "B2GP-PLYP-D3(BJ)": 4.14, "CCSD(T)": 4.14}, "agreement": "They agree on its sign, and span 0.14 eV (3% of ωB97M-V's).", "of_which_eV": {"zero-point": -0.03, "spin–orbit": -0.15}}, {"dissociative ionisation": "e⁻ + ScOBr → ScO + Br⁺ + 2 e⁻", "eV": {"ωB97M-V": 15.87, "PBE0-D3(BJ)": 15.87, "r²SCAN-D4": 16.07, "B2GP-PLYP-D3(BJ)": 15.81, "CCSD(T)": 15.81}, "agreement": "They agree on its sign, and span 0.26 eV (2% of ωB97M-V's).", "of_which_eV": {"zero-point": -0.03, "spin–orbit": -0.2}, "dissociation_energy_of_ScOBr⁺_into_these_in_ωB97M-V_eV": 6.37}, {"dissociative attachment": "e⁻ + ScOBr → ScO + Br⁻", "eV": {"ωB97M-V": 0.93, "PBE0-D3(BJ)": 0.86, "r²SCAN-D4": 0.93, "B2GP-PLYP-D3(BJ)": 0.9, "CCSD(T)": 0.88}, "agreement": "They agree on its sign, and span 0.07 eV (8% of ωB97M-V's).", "of_which_eV": {"zero-point": -0.03, "spin–orbit": 0.0}, "dissociation_energy_of_ScOBr⁻_into_these_in_ωB97M-V_eV": 2.21}]}], "notes": ["Some or all of the channels that give an ion of ScO are missing here, and they may need much less than those given."]}, "structures": [{"species": "ScOBr", "spin": "singlet", "starts_relaxed": {"by the learned potential": 8, "by DFT": 5}, "in_ωB97X-D3(BJ)": {"parts": [{"part": "Sc", "count": 1, "Hirshfeld_charge_e": 0.86}, {"part": "O", "count": 1, "distances_Å": {"Sc–O": 1.656}, "Hirshfeld_charge_e": -0.55}, {"part": "Br", "count": 1, "distances_Å": {"Sc–Br": 2.515}, "Hirshfeld_charge_e": -0.32}], "angles_degrees": {"Br–Sc–O": [131]}, "zero_point_energy_eV": 0.09, "harmonic_wavenumbers_cm⁻¹": "114 309 1022", "atoms_Å": "Sc 0.000 0.000 0.000; O -1.552 -0.240 0.526; Br 1.469 -1.377 -1.507"}}, {"species": "ScOBr⁺", "spin": "doublet", "⟨S²⟩_in_ωB97M-V": 0.76, "starts_relaxed": {"by the learned potential": 20, "by DFT": 9}, "in_ωB97X-D3(BJ)": {"parts": [{"part": "Sc", "count": 1, "Hirshfeld_charge_e": 1.16, "Hirshfeld_spin": -0.02}, {"part": "O", "count": 1, "distances_Å": {"Sc–O": 1.676}, "Hirshfeld_charge_e": -0.34, "Hirshfeld_spin": 0.39}, {"part": "Br", "count": 1, "distances_Å": {"Sc–Br": 2.476}, "Hirshfeld_charge_e": 0.18, "Hirshfeld_spin": 0.63}], "angles_degrees": {"Br–Sc–O": [73]}, "zero_point_energy_eV": 0.084, "harmonic_wavenumbers_cm⁻¹": "218 243 895", "atoms_Å": "Sc 0.000 0.000 0.000; O -1.410 -0.907 -0.009; Br 0.422 -1.960 -1.454"}}, {"species": "ScOBr⁻", "spin": "doublet", "⟨S²⟩_in_ωB97M-V": 0.75, "starts_relaxed": {"by the learned potential": 20, "by DFT": 8}, "in_ωB97X-D3(BJ)": {"parts": [{"part": "Sc", "count": 1, "Hirshfeld_charge_e": 0.06, "Hirshfeld_spin": 0.97}, {"part": "O", "count": 1, "distances_Å": {"Sc–O": 1.691}, "Hirshfeld_charge_e": -0.63, "Hirshfeld_spin": 0.0}, {"part": "Br", "count": 1, "distances_Å": {"Sc–Br": 2.602}, "Hirshfeld_charge_e": -0.43, "Hirshfeld_spin": 0.03}], "angles_degrees": {"Br–Sc–O": [121]}, "zero_point_energy_eV": 0.083, "harmonic_wavenumbers_cm⁻¹": "139 260 946", "atoms_Å": "Sc 0.000 0.000 0.000; O -1.552 -0.495 0.453; Br 1.467 -1.478 -1.561"}}], "notes_on_the_results": {"doubts": ["ωB97M-V is 0.48 eV from CCSD(T) for e⁻ + ScOBr → ScBr⁺ + O⁻ + e⁻ (and over 0.35 eV for 2 more thresholds), so the main value is unsure.", "CCSD(T) is unsure, since its triples move it by 0.72 eV for e⁻ + ScOBr → ScBr + O⁺ + 2 e⁻ (and over 0.6 eV for 2 more thresholds).", "The methods disagree on the spin of ScBr: the singlet is lower in ωB97M-V, by up to 0.06 eV. The relaxed ScBr is taken as the triplet in every method.", "In B2GP-PLYP-D3(BJ), ScOBr⁺ at the neutral's structure slid away from the electronic state that it started in."]}, "run_times": ["search over shapes, conformers and spins, with the learned potential OrbMol-v2, 2 runs (2 to 3 atoms): 10 to 11 s each on 4 vCPUs (AMD EPYC, Intel Xeon).", "ωB97X-D3(BJ) relaxations of a neutral species, with its vibrations, and its single points in four functionals and with spin–orbit coupling, and its ions at that structure, its Hartree–Fock orbitals and its dipole in small fields, in PySCF, 4 runs (1 to 3 atoms): 18 to 400 s each on 4 vCPUs (AMD EPYC).", "CCSD(T) in a quadruple-zeta basis, in PySCF, 3 runs (3 atoms): 82 to 206 s each on 8 vCPUs (AMD EPYC).", "search over the ions' shapes, conformers and spins, with the learned potential OrbMol-v2 (3 atoms): 17 s on 4 vCPUs (AMD EPYC).", "ωB97X-D3(BJ) relaxations of a cation, with its vibrations, and its single points in four functionals and with spin–orbit coupling, in PySCF, 4 runs (1 to 3 atoms): 7 to 454 s each on 4 vCPUs (AMD EPYC).", "ωB97X-D3(BJ) relaxations of an anion, with its vibrations, and its single points in four functionals and with spin–orbit coupling, in PySCF, 4 runs (1 to 3 atoms): 10 to 434 s each on 4 vCPUs (AMD EPYC).", "CCSD(T) in a quadruple-zeta basis, in PySCF, 10 runs (1 to 2 atoms): 5 to 149 s each on 4 vCPUs (AMD EPYC, Intel Xeon).", "ωB97X-D3(BJ) relaxations of a neutral species, with its vibrations, and its single points in four functionals and with spin–orbit coupling, in PySCF (2 atoms): 38 s on 4 vCPUs (Intel Xeon)."]}